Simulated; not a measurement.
{"material": "amorphous Ta₃₉Zr₃₃Hf₂₈ oxide", "family": "optical oxide films and glasses", "design": {"base": "Hf", "second": "Zr", "second_percent": 33, "third": "Ta", "third_percent": 39, "fourth": null, "fourth_percent": 0}, "nominal_atomic_percent": {"Hf": 8.76, "O": 68.7, "Ta": 12.21, "Zr": 10.33}, "method": "One cell of this glass, which learned potentials quenched from the melt and DFT then relaxed. One cell's values scatter about the glass's. Springs kept the hot anions from pairing. So fast a quench leaves more disorder than a real glass has, and the composition may really crystallise or unmix. VASP then calculated the cells in r²SCAN+rVV10 at one k-point, without spin. A cell counts as relaxed if no force is over 0.15 eV/Å. A learned potential proposes how the ions follow a strain or a field, and directions in which it slides are pinned. That can leave one cell's modulus a fifth too high. The moduli are Voigt's averages, an upper bound. Neighbours are counted within 1.32 times the cation's usual distance to its three nearest anions, and their means are over the cations. The mean bond length averages each kind of bond's median. The formation energy is from the elements' crystals and molecules, whose runs had their own cutoff and k-meshes, with no correction. The electrons' responses are plain r²SCAN's. The spectrum is of independent electrons on a finer mesh, with the empty bands raised by HSE06's shift. Tauc's line is fitted where α is 30,000 to 200,000 per cm, and no gap is given where it ends well below the cells' lowest transitions. The index is at 633 nm, from ε∞ in a finite field, with that spectrum's dispersion.", "check_against_measurements": {"summary": "Against measurements on dense films and bulk glasses of oxides and oxynitrides, this method's mean error, and its root-mean-square error in a change, were: density 1% low and 5% (45 cases); Young's modulus 18% low and 21% (29 cases); index 1% high and 3% (34 cases); dielectric constant κ 3% low and 37% (76 cases); Tauc gap 13% low and 23% (31 cases, and 1 with no value). Over amorphous materials of all sorts, they were 1% high and 2% for 50 bond lengths, and 1% high and 13% for 53 coordination numbers. No formation energy or thermal conductivity was compared.", "properties": {"density": {"bar": "met", "least_change_taken_as_resolved": "12%"}, "Young's modulus": {"bar": "missed, with an error in a change of 21% (23% among films), against a bar of 11% and 64% for predicting no change", "least_change_taken_as_resolved": "26%"}, "refractive index": {"bar": "missed, with an error in a change of 4.1% among films, against a bar of 3.5% and 19% for predicting no change", "least_change_taken_as_resolved": "7%"}, "dielectric constant κ": {"bar": "missed, with an error in a change of 37% (45% among films), against a bar of 15% and 90% for predicting no change", "least_change_taken_as_resolved": "57%"}, "Tauc gap": {"bar": "missed, with an error in a change of 23%, against a bar of 9% and 39% for predicting no change", "least_change_taken_as_resolved": "26%"}, "mean bond length": {"bar": "missed, with an error in a change of 2.7% among films, against a bar of 2% and 22% for predicting no change", "least_change_taken_as_resolved": "4%"}, "mean coordination number": {"bar": "missed, with an error in a change of 13% (15% among films), against a bar of 10% and 69% for predicting no change", "least_change_taken_as_resolved": "17%"}}}, "known_limit": "In the comparison with measurements, five of nine films with much La or Zr had a calculated κ of 1.6 to 1.8 times the measured one, though two of LaLuO₃ had a third too little. So a rise in κ that comes from adding either may not be real.", "atoms_in_the_cell": {"Hf": 9, "O": 68, "Ta": 12, "Zr": 10}, "density_g_per_cm3": 7.514, "youngs_modulus_gpa": 122.956, "mean_coordination": 6.29, "mean_bond_length_angstrom": 2.065, "formation_energy_ev_per_atom": -3.412, "static_dielectric_constant": 19.876, "refractive_index": 2.127, "tauc_gap_ev": 4.869, "bulk_modulus_gpa": 97.161, "shear_modulus_gpa": 47.691, "electronic_dielectric_constant": 4.363, "hse06_gap_between_levels_at_gamma_ev": 4.801, "failures": [], "structure_from_the_learned_potential": {"cubic_cell_side_angstrom": 10.875, "positions_angstrom": {"Hf": [[1.631, 9.727, 6.649], [2.698, 10.265, 2.934], [7.47, 2.249, 0.849], [4.745, 10.753, 0.254], [3.981, 1.408, 8.437], [7.828, 5.294, 6.219], [9.002, 5.788, 2.439], [9.735, 0.62, 5.695], [3.63, 4.973, 6.382]], "O": [[2.193, 8.835, 4.576], [8.543, 8.001, 10.514], [6.001, 6.381, 10.296], [9.159, 5.428, 0.448], [4.295, 0.845, 2.279], [0.738, 6.252, 4.842], [0.351, 9.406, 10.682], [4.185, 10.318, 9.263], [4.576, 9.491, 3.524], [2.355, 0.591, 7.568], [4.552, 3.836, 2.374], [7.924, 4.076, 2.289], [10.523, 2.275, 4.642], [8.97, 7.038, 6.043], [3.816, 6.343, 4.933], [5.778, 0.923, 7.728], [3.639, 9.086, 6.754], [0.235, 8.33, 6.973], [5.814, 8.603, 8.255], [6.851, 2.181, 2.84], [3.075, 9.926, 0.879], [0.825, 3.934, 10.848], [2.236, 2.623, 1.864], [5.794, 4.742, 5.704], [7.239, 9.64, 3.044], [9.797, 4.654, 6.256], [7.747, 3.369, 4.909], [7.697, 5.986, 4.188], [8.261, 7.661, 2.25], [8.273, 9.176, 8.353], [6.277, 3.749, 0.256], [5.838, 5.923, 2.232], [8.645, 0.868, 4.024], [9.009, 10.381, 0.704], [7.477, 3.595, 7.493], [6.313, 8.476, 5.576], [8.274, 1.09, 7.14], [0.833, 10.813, 2.371], [0.574, 10.712, 5.404], [2.561, 3.756, 4.672], [1.469, 1.161, 10.553], [1.094, 6.667, 10.755], [7.495, 6.324, 8.024], [4.167, 1.794, 10.448], [10.862, 6.515, 2.311], [9.761, 4.118, 8.98], [6.594, 0.403, 1.094], [3.899, 6.492, 7.753], [1.583, 4.98, 6.809], [0.13, 10.51, 8.09], [4.374, 3.08, 7.177], [8.547, 9.787, 5.75], [6.155, 9.043, 0.08], [9.404, 2.059, 1.603], [10.122, 4.348, 3.501], [3.502, 4.595, 10.857], [10.068, 1.472, 9.678], [2.021, 8.658, 8.83], [3.692, 7.674, 10.43], [10.106, 8.589, 3.933], [1.944, 8.211, 2.103], [2.753, 0.963, 4.237], [10.352, 6.718, 8.812], [5.057, 2.575, 4.489], [2.267, 2.763, 8.87], [6.227, 0.458, 5.381], [10.616, 2.183, 7.258], [7.619, 1.985, 9.749]], "Ta": [[8.802, 2.505, 8.436], [0.736, 7.648, 3.566], [3.414, 2.518, 3.424], [2.482, 2.992, 0.018], [1.948, 8.3, 0.141], [10.575, 5.316, 10.216], [8.94, 2.668, 3.476], [7.105, 7.581, 9.29], [3.876, 8.197, 8.593], [0.824, 1.405, 8.622], [5.219, 5.158, 0.655], [7.703, 9.192, 1.171]], "Zr": [[6.155, 2.437, 6.299], [6.054, 0.37, 3.398], [8.127, 8.195, 4.478], [0.537, 4.032, 5.1], [4.318, 8.223, 5.042], [10.798, 6.381, 6.818], [6.93, 10.088, 6.952], [10.742, 0.519, 0.84], [10.185, 8.826, 8.939], [6.175, 4.301, 3.581]]}}, "structure_relaxed_by_dft": {"cubic_cell_side_angstrom": 10.849, "positions_angstrom": {"Hf": [[1.648, 9.71, 6.567], [2.688, 10.219, 2.931], [7.405, 2.317, 0.857], [4.756, 10.732, 0.259], [3.988, 1.408, 8.416], [7.785, 5.295, 6.219], [9.0, 5.748, 2.445], [9.727, 0.569, 5.669], [3.593, 4.932, 6.369]], "O": [[2.204, 8.762, 4.571], [8.543, 7.986, 10.523], [5.973, 6.39, 10.272], [9.111, 5.4, 0.454], [4.294, 0.839, 2.271], [0.719, 6.167, 4.843], [0.358, 9.438, 10.608], [4.185, 10.296, 9.24], [4.564, 9.446, 3.514], [2.372, 0.584, 7.52], [4.5, 3.842, 2.378], [7.859, 4.076, 2.28], [10.47, 2.21, 4.597], [8.957, 7.019, 6.045], [3.775, 6.269, 4.888], [5.795, 0.915, 7.735], [3.654, 9.074, 6.715], [0.3, 8.282, 6.945], [5.81, 8.572, 8.228], [6.82, 2.186, 2.851], [3.078, 9.904, 0.873], [0.807, 3.911, 10.832], [2.208, 2.58, 1.865], [5.766, 4.752, 5.703], [7.189, 9.574, 3.043], [9.734, 4.622, 6.263], [7.701, 3.365, 4.914], [7.677, 5.973, 4.183], [8.281, 7.628, 2.268], [8.262, 9.182, 8.36], [6.197, 3.792, 0.253], [5.754, 5.962, 2.267], [8.577, 0.824, 4.009], [9.033, 10.348, 0.807], [7.44, 3.609, 7.492], [6.302, 8.425, 5.573], [8.275, 1.134, 7.096], [0.848, 10.813, 2.331], [0.594, 10.657, 5.289], [2.528, 3.703, 4.7], [1.485, 1.16, 10.485], [1.102, 6.674, 10.734], [7.511, 6.314, 8.031], [4.17, 1.798, 10.434], [0.022, 6.444, 2.292], [9.773, 4.143, 8.948], [6.601, 0.427, 1.088], [3.862, 6.492, 7.701], [1.556, 4.938, 6.831], [0.091, 10.521, 7.918], [4.367, 3.061, 7.154], [8.533, 9.743, 5.754], [6.158, 9.034, 0.067], [9.347, 2.087, 1.581], [10.054, 4.305, 3.532], [3.444, 4.607, 10.844], [10.058, 1.438, 9.593], [2.022, 8.692, 8.815], [3.683, 7.656, 10.4], [10.117, 8.527, 3.938], [1.929, 8.203, 2.097], [2.78, 0.919, 4.251], [10.33, 6.737, 8.808], [5.034, 2.58, 4.492], [2.286, 2.763, 8.833], [6.205, 0.454, 5.377], [10.653, 2.254, 7.192], [7.646, 2.062, 9.744]], "Ta": [[8.803, 2.547, 8.395], [0.763, 7.569, 3.576], [3.396, 2.498, 3.426], [2.476, 2.971, 0.022], [1.948, 8.326, 0.133], [10.561, 5.334, 10.223], [8.868, 2.643, 3.476], [7.11, 7.578, 9.295], [3.872, 8.198, 8.558], [0.85, 1.415, 8.549], [5.145, 5.206, 0.672], [7.708, 9.155, 1.186]], "Zr": [[6.158, 2.427, 6.284], [6.053, 0.35, 3.398], [8.117, 8.153, 4.471], [0.495, 3.952, 5.149], [4.324, 8.15, 5.018], [10.769, 6.337, 6.83], [6.907, 10.056, 6.954], [10.712, 0.584, 0.827], [10.2, 8.842, 8.876], [6.124, 4.32, 3.589]]}}, "run_times": ["melt and quench on the learned potential PET-MAD-S 1.6 (with VASP's single points, to correct its pressure), 6 runs (96 to 99 atoms): 5,385 to 12,243 s each on 4 vCPUs (AMD EPYC, Intel Xeon).", "r²SCAN+rVV10 relaxation in VASP, 6 runs (96 to 99 atoms): 619 to 966 s each on 16 vCPUs (AMD EPYC, Intel Xeon).", "r²SCAN response to a field in VASP, 4 runs (99 atoms): 1,092 to 3,848 s each on 16 vCPUs (AMD EPYC, Intel Xeon).", "r²SCAN+rVV10 force constants in VASP, 4 runs (99 atoms): 466 to 1,033 s each on 16 vCPUs (AMD EPYC, Intel Xeon).", "r²SCAN+rVV10 elastic constants in VASP, 5 runs (99 atoms): 820 to 2,060 s each on 16 vCPUs (AMD EPYC, Intel Xeon).", "HSE06 levels in VASP, 4 runs (99 atoms): 171 to 573 s each on 16 vCPUs (AMD EPYC, Intel Xeon).", "r²SCAN optical spectrum in VASP, 4 runs (99 atoms): 911 to 1,386 s each on 16 vCPUs (AMD EPYC).", "r²SCAN+rVV10 elastic constants in VASP, with no result: 812 s on 16 vCPUs (Intel Xeon)."]}